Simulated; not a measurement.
{"formula": "SrPtAl2Ge", "space_group": "I4mm", "property": "electric field gradients and quadrupole couplings", "method": {"name": "r²SCAN", "program": "dft", "known_error": "These runs use's own PAW data, which differ from the ground state's."}, "notes": ["The gradients are for atoms at rest. Vzz is the tensor's principal value of largest size. A coupling is the size of eQVzz/h, for the isotope's tabulated quadrupole moment Q (Stone, IAEA, INDC(NDS)-0833, 2021).", "Spin–orbit coupling is left out, which can move the gradients at and beside Pt. In our tests it moved some heavy elements' by next to nothing, and Bi's in Bi₂Se₃ by over half.", "We haven't compared a gradient at Pt with measurement, so the known error doesn't cover it."], "caution": "Some of these results are doubtful; see the notes after them.", "values": {"sites": {"Sr": {"Vzz_1e21_V_per_m2": 3.79, "asymmetry": 0.0, "isotope": "87Sr", "quadrupole_coupling_size_MHz": 28.0, "highest_NQR_line_MHz": 4.66}, "Pt": {"Vzz_1e21_V_per_m2": -12.3, "asymmetry": 0.0, "Vzz_axis": "along c (towards a neighbouring Ge)"}, "Al": {"Vzz_1e21_V_per_m2": 2.53, "asymmetry": 0.29, "isotope": "27Al", "quadrupole_coupling_size_MHz": 8.98, "highest_NQR_line_MHz": 2.65}, "Ge": {"Vzz_1e21_V_per_m2": null}}}, "structure": {"cell": {"a": 4.235, "c": 11.227}, "sites": [["Sr", "2a", 0, 0, 0], ["Pt", "2a", 0, 0, 0.3632], ["Al", "4b", 0, 0.5, 0.2474], ["Ge", "2a", 0, 0, 0.5971]], "relaxed_in": "r²SCAN", "starting_structure": "a guess, made by putting other elements into another crystal's structure, and relaxing or resizing it with learned potentials"}, "ground_state": {"method": "r²SCAN", "program": "dft", "energy_above_hull_meV_per_atom": 0, "magnetic_order": "none"}, "notes_on_the_results": {"notes": ["In 10²¹ V/m², Vzz comes out as −0.01 (asymmetry 0.00) at Ge. That isn't given as a value, since it changes much with the k-points.", "By Löwdin's projections in the DFT code, Pt's d orbitals hold 9.06 electrons, and dxy + dx²−y² − (dxz + dyz)/2 − dz² is +0.03, with z along the axis of Vzz. These counts move charge from anions to cations, so they compare only between sites with like neighbours, and to about 0.03 electron. A positive imbalance makes Vzz more positive, but uneven p orbitals, which aren't counted, often outweigh it.", "The gradient at Pt is what is left of large parts that cancel.", "At Sr and Al, a coarser mesh of k-points may change the gradient by up to a quarter, or by 0.04 × 10²¹ V/m² where it is small."]}, "run_times": {"this_property": ["r²SCAN single point with electric field gradients (5 atoms, 4,000 k-points): 50 s on 4 vCPUs (Intel Xeon).", "r²SCAN single point with electric field gradients on a coarser k-mesh as a check (5 atoms, 1,944 k-points): 27 s on 4 vCPUs (Intel Xeon).", "r²SCAN single point (5 atoms, 864 k-points): 16 s on 4 vCPUs (AMD EPYC).", "Together these used 6.2 vCPU-minutes."]}}